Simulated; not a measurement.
{"step": "CH3CHCH2N(CH3)CH3* → CH3CHCHN(CH3)CH3* + H*", "face": "NiSi(010)", "about": "Part of a network of reactions for the thermal atomic layer deposition of NiSi on itself. The slab was cut from the crystal at rev-vdW-DF2's lattice (a = 5.156, b = 3.364, c = 5.600 Å), and is 6.7 Å thick, with its lowest 40% of atoms held and Ni and Si outermost. In rev-vdW-DF2 its surface energy is 16% above that of the lowest face that was tried, (111), at chemical potentials midway between those of the film's equilibria with its two neighbouring solids. In rev-vdW-DF2's tests of this slab with Cl, CO and an adatom, a finer k-mesh than the energies' moved an energy of adsorption by up to 0.01 eV (0.9%), a wider cell (where the site was the same) by 0.05 eV (3.9%), and more held layers by 0.03 eV (2.3%), where the percentages are of those energies' mean size. Large adsorbates in the wide cell also shift the top atoms sideways, by up to 0.5 Å, which those tests don't cover. ", "method": "Plane-wave PAW DFT in our DFT code. rev-vdW-DF2 made the structures and vibrations, from starts that learned potentials proposed, and r²SCAN+rVV10, optB88-vdW and RPBE are single points on those structures. optB88-vdW is close kin to rev-vdW-DF2, so their agreement shows little, and RPBE has no dispersion, so it binds large fragments too weakly. A star marks what is adsorbed. Each fragment is alone in its cell on a clean face, where a film that grows is crowded and rough. Energies are electronic, with no zero-point energy unless they say so. The slab is Ni40Si40, with its lowest 32 atoms held, in a cell of 1.16 nm² by 25 Å, with a dipole correction. Its k-mesh is 2×2 shifted for structures and 3×3 shifted for energies, which are extrapolated from a Gaussian smearing of 0.2 eV. Each energy had a search for lower electronic states. rev-vdW-DF2's also tested for a magnet, and the other methods have spin only where it found one. Wavenumbers are with the slab held still, so by the reduced mass the stretch of a bond to one of its atoms is too low, by up to about half where that atom is much the lighter. Reactants and products are each at their lowest found, and apart, from runs that aren't among those timed here. Atoms count as bonded within 1.22 times the sum of their covalent radii plus 0.1 Å, and hollows of different stacking aren't told apart.", "search": "The learned potential PET-MAD began 18 scans and 40 guesses with the bonds half made, and refined the lowest, which it also tried at 24 other places. Another learned potential climbed from 32 copies of the lowest tops. DFT tried 3 of the lowest paths, and a lower one may exist. Moves between sites and conformers are taken to be faster than the step. One calculator jumped between all these structures, which is the likely cause of any warning on its trajectory's energy.", "known_errors": ["Against 15 barriers of small molecules on Ru, Rh, Ir and NiAl, derived from measurements (three are those of functionals that match molecular beams, one of them RPBE), the mean absolute error was 0.41 eV (46% of the mean size) in rev-vdW-DF2, 0.50 (55%) in r²SCAN+rVV10, 0.35 (39%) in optB88-vdW and 0.16 (18%) in RPBE. On average rev-vdW-DF2 put the 7 from the gas 0.56 eV (77%) too low, the 5 splittings on the surface 0.29 eV (31%) too low and the 3 recombinations 0.28 eV (22%) too high. In rev-vdW-DF2, 29 differences between them of over 0.2 eV (0.87 on average) were 58% off, and 86% had the right sign. So rev-vdW-DF2 missed our pass mark (0.2 eV and 25%, with differences under 50% off and 85% right in sign). RPBE met it. Trends between faces are barely tested. No measured case had a halogen, a precursor or a large ligand, or was on Mo or a silicide.", "A random 162 steps were searched again on PET-MAD alone, about three times as hard and from another seed. In rev-vdW-DF2 its top was over 0.1 eV lower (about 14% of a typical barrier) in 24, and that much higher in 11. Only 10 of the lower ones were converged saddles that lead to the products, and those were at most 0.5 eV lower.", "As a test of the program alone, VASP made r²SCAN+rVV10 single points on the same structures for 1099 steps of smaller fragments without spin. Its barriers differed from our DFT code's by a mean 0.004 eV (0.6% of their mean size), and by at most 0.03."], "outcome": "The top is a saddle that was converged on DFT's forces, with a negative curvature along its mode. DFT relaxations from its two sides gave the structures before and after it. Those could stop at 0.05 eV/Å, so either may be a shelf and no true minimum.", "top_above_the_reactants_eV": {"rev-vdW-DF2": 1.24, "r²SCAN+rVV10": 1.37, "optB88-vdW": 1.22, "RPBE": 0.94, "range": "0.43 eV, 36% of their mean size (0.15 eV without RPBE)"}, "reaction_energy_eV": {"rev-vdW-DF2": 0.21, "r²SCAN+rVV10": 0.12, "optB88-vdW": 0.21, "RPBE": 0.25, "range": "0.13 eV, 66% of their mean size (0.09 eV without RPBE)", "signs": "agree"}, "rates": {"about": "By transition-state theory, at kT/h over the highest in free energy of the top and the two sides, with no tunnelling, diffusion or count of equivalent paths. Where two fragments meet, a constant is per site, and is to be multiplied by both coverages. The adsorbate's atoms vibrate harmonically on a rigid slab, with imaginary modes and those under 50 cm⁻¹ raised to that, which understates the entropy of what is loosely bound.", "°C": [200, 300, 400], "forward": {"rev-vdW-DF2_zero_point_change_to_the_top_eV": -0.17, "rev-vdW-DF2_prefactor_over_the_top_at_300_°C_per_s": "1.3e+14", "log10_rate_constant_per_s": {"rev-vdW-DF2": [2.6, 4.7, 6.2], "r²SCAN+rVV10": [1.2, 3.6, 5.2], "optB88-vdW": [2.8, 4.9, 6.4], "RPBE": [5.9, 7.4, 8.5], "range": [4.7, 3.8, 3.3], "range_without_RPBE": [1.6, 1.3, 1.2]}}, "backward": {"rev-vdW-DF2_zero_point_change_to_the_top_eV": -0.04, "rev-vdW-DF2_prefactor_over_the_top_at_300_°C_per_s": "2.5e+14", "log10_rate_constant_per_s": {"rev-vdW-DF2": [3.7, 5.7, 7.1], "r²SCAN+rVV10": [1.4, 3.7, 5.4], "optB88-vdW": [4.0, 5.9, 7.2], "RPBE": [7.4, 8.7, 9.6], "range": [6.0, 5.0, 4.2], "range_without_RPBE": [2.6, 2.2, 1.8]}}}, "in_rev-vdW-DF2": {"apart": {"CH3CHCH2N(CH3)CH3*": "C to 1 Si; N to 1 Si", "CH3CHCHN(CH3)CH3*": "C to 1 Si (×2); N to 1 Ni", "H*": "H to 1 Si"}, "along_the_path": {"before": {"eV_against_the_top_on_the_structures_mesh": -0.2, "parting_C7–H9_Å": 1.15, "bonded": "C to 1 Si"}, "top": {"eV_against_the_top_on_the_structures_mesh": 0.0, "parting_C7–H9_Å": 1.66, "bonded": "C to 1 Si; H to 1 Si"}, "after": {"eV_against_the_top_on_the_structures_mesh": -0.29, "parting_C7–H9_Å": 2.7, "bonded": "C to 1 Si; H to 1 Si"}}, "at_the_top": {"bonds_to_the_slab_Å": {"C5–Si(s)": [2.0], "H9–Si(s)": [1.58]}, "own_bonds_Å": {"C1–C5": 1.54, "C5–C7": 1.49, "C7–N10": 1.34, "N10–C11": 1.46, "N10–C15": 1.46}, "bader_charge_e": -0.62, "bader_charges_e": {"C1": 0.02, "C5": -0.51, "C7": 0.52, "N10": -1.11, "C11": 0.33, "C15": 0.31}, "work_function_eV": {"clean": 5.01, "with_it": 3.47}, "largest_move_of_a_slab_atom_Å": 0.15, "wavenumbers_cm-1": "198i 53 60 87 110 134 164 172 203 214 255 336 341 401 455 492 629 733 821 895 936 968 1022 1033 1056 1076 1120 1125 1156 1197 1302 1355 1367 1392 1396 1408 1423 1431 1436 1437 1451 1521 1640 2887 2912 2916 2919 2971 2980 2999 3001 3027 3030 3050", "structure_Å": "C1 0.00 0.00 2.76; H2 -1.09 0.14 2.80; H3 0.39 -0.03 3.79; H4 0.18 -0.99 2.30; C5 0.72 1.07 1.92; H6 1.74 0.71 1.70; C7 0.93 2.36 2.63; H8 1.95 2.56 2.98; H9 1.35 3.34 1.36; N10 0.00 3.04 3.31; C11 0.40 4.25 4.03; H12 -0.22 4.35 4.93; H13 1.45 4.19 4.31; H14 0.24 5.13 3.38; C15 -1.43 2.93 3.08; H16 -1.82 3.88 2.67; H17 -1.95 2.72 4.03; H18 -1.66 2.13 2.36; Si(s) -0.08 1.18 0.08; Si(s) 2.08 3.72 0.00"}}, "run_times": ["a search for a fragment's poses with the learned potential PET-MAD (98 atoms): 712 s on 16 vCPUs (AMD EPYC).", "a search for a step's saddles with the learned potential PET-MAD (98 atoms): 758 s on 16 vCPUs (AMD EPYC).", "rev-vdW-DF2 search for a saddle and its ends in our DFT code, with the learned potential PET-MAD choosing the steps (98 atoms): 2,743 s on 16 vCPUs (Intel Xeon).", "rev-vdW-DF2 relaxation of a slab in our DFT code (80 atoms): 40 s on 16 vCPUs (Intel Xeon).", "rev-vdW-DF2 single point on a slab in our DFT code, with a search for lower electronic states, 3 runs (80 to 98 atoms): 38 to 545 s each on 16 vCPUs (Intel Xeon).", "r²SCAN+rVV10 single point on a slab in our DFT code, with a search for lower electronic states, 2 runs (80 to 98 atoms): 121 to 477 s each on 16 vCPUs (AMD EPYC, Intel Xeon).", "optB88-vdW single point on a slab in our DFT code, with a search for lower electronic states, 2 runs (80 to 98 atoms): 35 to 97 s each on 16 vCPUs (AMD EPYC, Intel Xeon).", "RPBE single point on a slab in our DFT code, with a search for lower electronic states, 2 runs (80 to 98 atoms): 28 to 42 s each on 16 vCPUs (AMD EPYC).", "searches for saddles and their ends with a learned potential, and not DFT (98 atoms): 23 s on one shared H100.", "rev-vdW-DF2 force constants of an adsorbate by finite differences in our DFT code, 3 runs (98 atoms): 690 to 1,139 s each on 16 vCPUs (Intel Xeon)."]}